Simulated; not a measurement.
{"formula": "Ba3Ca2Ag2", "space_group": "C2/m", "property": "relaxed structure and formation energy", "method": {"name": "r²SCAN", "program": "dft", "known_error": "On alloys and other crystals with few anions or none in our tests, it missed measured formation enthalpies by 0.05 eV per atom and volumes by 1.5% on average. Its competing phases and elements may have used any of our builds. Put on one zero, their energies agreed within 0.13 meV per atom in nine of ten, but about one magnetic run in fifty ended in another state."}, "notes": ["A learned potential took the relaxation's first steps, and DFT finished it. No distortion of lower symmetry was looked for, except any that an order of spins or orbitals brings, so the crystal may be unstable against one.", "The hull is built from a list of measured and predicted phases of these elements, in the same method. Most of those were relaxed by a learned potential and then loosely by DFT, which in a few left the potential's cell as it was.", "In our tests the cohesive energies of 22 transition metals missed by 0.4 eV per atom on average, and a compound carries its elements' errors in proportion.", "The states at the Fermi level are averaged over about 0.1 eV.", "A label such as Ba1 counts that element's sites, in the structure's order.", "The formation energy is relative to bcc Ba, fcc Ca and fcc Ag.", "Our list of phases has no other structure of this formula, so none was compared."], "caution": "Some of these results are doubtful; see the notes after them.", "values": {"formation_energy_eV_per_atom": -0.145, "energy_above_hull_meV_per_atom": 36, "cohesive_energy_eV_per_atom": 2.43, "band_gap_eV": 0.0, "states_at_fermi_level_per_eV_per_atom": 0.99, "unenhanced_sommerfeld_coefficient_mJ_per_K2_per_mol_of_atoms": 2.34, "density_g_per_cm3": 4.03, "volume_Å3_per_atom": 41.65, "magnetic_order": "ferromagnetic", "kind_of_order_is_decided_in_this_method": false, "net_moment_μB_per_formula_unit": 0.3, "dimensions_of_bonding": 3, "is_polar": false, "nearest_neighbours_Å": {"Ca–Ag": 3.1, "Ba–Ag": 3.46}, "neighbours": {"Ba1": "4 Ag at 3.46 Å, 2 Ba at 3.97 Å and 4 Ca at 4.23 Å", "Ba2": "3 Ag (1 at 3.56 and 2 at 3.57 Å), 6 Ba at 3.97 to 4.35 Å and 4 Ca (2 at 4.26 and 2 at 4.58 Å)", "Ca": "3 Ag (2 at 3.10 and 1 at 3.72 Å, the nearest two 89° apart), 2 Ca at 3.87 Å and 7 Ba at 4.23 to 4.58 Å [2 more Ca at 4.35 Å]", "Ag": "3 Ca (2 at 3.10 and 1 at 3.72 Å) and 5 Ba (2 at 3.46, 1 at 3.56 and 2 at 3.57 Å)"}, "energy_above_that_mixture_meV_per_atom": 36}, "structure": {"cell": {"a": 14.723, "b": 4.347, "c": 9.966, "beta": 113.91}, "sites": [["Ba", "2a", 0, 0, 0], ["Ba", "4i", 0.1165, 0, 0.4352], ["Ca", "4i", 0.324, 0, 0.1704], ["Ag", "4i", 0.3132, 0, 0.7911]], "relaxed_in": "r²SCAN", "before_relaxation": {"source": "a calculated one from the Alexandria database", "space_group": "C2/m", "cell": {"a": 14.672, "b": 4.329, "c": 10.025, "beta": 114.09}, "sites": [["Ba", "2a", 0, 0, 0], ["Ba", "4i", 0.1161, 0, 0.4364], ["Ca", "4i", 0.3275, 0, 0.1706], ["Ag", "4i", 0.3117, 0, 0.788]]}}, "notes_on_the_results": {"notes": ["The magnetic order is undecided, since no order with opposed spins was tried. DFT often gives a metal weak moments that the real one lacks, so this one's may not be real."]}, "run_times": {"relaxation_and_ground_state": ["The learned potential PET-MAD, first guess at the structure, which DFT may not use (7 atoms): 12 s on 4 vCPUs (Intel Xeon).", "r²SCAN single point, 4 runs (7 atoms): from 13 s (120 k-points, light settings) to 61 s (120 k-points, spin-polarised, light settings) on 4 vCPUs (AMD EPYC), summing to 2.9 min.", "r²SCAN relaxation, 3 runs (7 atoms): from 34 s (375 k-points, 6 steps) to 1.8 min (375 k-points, spin-polarised, 4 steps) on 16 vCPUs (AMD EPYC), summing to 3.4 min.", "r²SCAN single point with band energies (7 atoms, 375 k-points, bands at 232 k-points, spin-polarised): 78 s on 16 vCPUs (AMD EPYC).", "Together these used 88 vCPU-minutes."]}}